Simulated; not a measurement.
{"what": "The passage of one Au atom through monolayer 1T-SnS₂ with one S vacancy in the upper face.", "series": ["Metals through monolayer 1T-SnS₂ with one S vacancy in the upper face (the metal changes)", "Au through openings in monolayer 1T-SnS₂ (the opening changes)", "Au through sheets with one chalcogen vacancy in the upper face (the sheet changes)"], "method": "Plane-wave PAW DFT in our DFT code, with a smooth cutoff about 420 eV, Gaussian smearing of 0.01 eV, a dipole correction and a search for lower electronic states at each minimum and top. Structures, and every value that names no other method, are from r²SCAN+rVV10 on Γ alone, at its own lattice constant. The values of HSE06+rVV10, rev-vdW-DF2, RPBE are single points at those structures, and not their own minima or saddles. HSE06's rVV10 has our DFT code's own fitted damping. RPBE has no dispersion. Each value under energies includes the change that r²SCAN+rVV10 gave on a Γ-centred 3×3 k-mesh. The periodic cell is neutral, with one guest, and the sheet free-standing, with no substrate, metal film or field. Energies are static, with no zero-point or thermal terms, and with collinear spin and no spin–orbit coupling.", "search": "The learned potential PET-MAD-S 1.6 proposed the structures: it dropped the atom on up to ten spots of each face (or of one, where they're alike) and put it at 16 random places in the sheet, all within 2.7 Å of the defect's middle, and relaxed 11 ways through, of which 1 had its minima relaxed in DFT. The minima and tops given here were then relaxed in r²SCAN+rVV10, with every atom free and the cell fixed, the tops by a climbing elastic band. The atom was also dropped into the widest channel in r²SCAN+rVV10 itself. The path is the lowest over all those hops, which may be joined through copies by symmetry. Hops that looked far lower than the highest weren't climbed. No path was tried on which the atom stays behind in place of one of the sheet's, so a lower route may exist.", "lab_check": "The barriers are unchecked, as we found no measured one for a metal's passage through a known opening. Against related measurements, mostly on supported sheets or bulk crystals, r²SCAN+rVV10 missed two of our marks. Taking a top under the free atom's energy plus 0.3 eV as passable, it gave 4 of 5 reported outcomes (3 of them inferred with DFT's help), but not the only one that was blocked, Au at bilayer silica. For K on graphene it gave a binding 46% (0.46 eV) stronger, and a height just over 7% lower, than those on graphite, against marks of 25% and 7%. It met our marks on 6 bond lengths in graphene's holes (1.2% off on average; 4 are EXAFS fits of N-doped carbon powders) and on adatoms' sites and magnetism (5 of 6 right, but not Co's site).", "known_errors": "The search can miss a lower path or minimum. A second one, with other random starts and twice the effort, moved 5 of 58 random cases' barriers by over 0.1 eV: one down by 0.4 eV (53%), and four up by 8 to 14%. Another learned potential led DFT to a barrier over 0.1 eV lower in 2 of 27 (by 4 to 5%), and to such a deeper minimum in 1 of 28 (by 7% of its binding). Cells about twice as large moved 10 barriers by 0.05 eV on average (1.5% of their mean, but 45% of the smallest), and their binding energies by up to 7%, though the cases that depend most on the k-mesh weren't among them. In 4 cases VASP, on the same structures, differed by up to 0.02 eV in the barrier (at most 8%) and up to 0.13 eV in the binding energy (29% of that one).", "definitions": "A minimum counts if the guest has pulled none of the sheet's atoms from its place and lies within 3.5 Å of the defect's axis, or else only where no other was found. A landing is the lowest such one that an atom dropped from that side relaxed into, which can lie within the sheet, or at which the proposed paths stopped at over 2.0 Å from the middle on that side, if the way from there has the same top. A barrier is the path's top over that landing, so it leaves out the energy to get away again afterwards. The binding energy is the free atom's and the empty sheet's, less that of the deepest minimum that counts, which needn't lie on the path. A height is over the sheet's middle plane, as that lies about the atom. The solid metal is fcc Au. An atom is out of its place if it has lost over half of its bonds or, except at a landing, if the guest has taken its site. Such exchanges weren't searched for, and can lie much deeper.", "empty_sheet": {"cell": "Sn16S31", "unstrained_lattice_constant_A": 3.655, "faces_are_alike": false, "widest_straight_channel_radius_to_the_nuclei_A": 1.97, "cell_moment_muB": {"r²SCAN+rVV10": 0.0, "HSE06+rVV10": 0.0, "rev-vdW-DF2": 0.0, "RPBE": 0.0}, "highest_filled_and_lowest_empty_level_from_the_upper_vacuum_eV": {"r²SCAN+rVV10": [-6.21, -5.1], "HSE06+rVV10": [-6.47, -4.92]}, "about": "This is the lowest form that was found from starts near the plain cut. One whose atoms have hopped to other sites could be lower.", "largest_move_as_the_opening_relaxed_A": 0.54}, "free_atom_moment_muB": {"r²SCAN+rVV10": 1.0, "HSE06+rVV10": 1.0, "rev-vdW-DF2": 1.0, "RPBE": 1.0}, "energies": {"barrier_from_above_eV": {"r²SCAN+rVV10": 1.58, "HSE06+rVV10": 1.41, "rev-vdW-DF2": 1.61, "RPBE": 1.69}, "barrier_from_below_eV": {"r²SCAN+rVV10": 1.24, "HSE06+rVV10": 1.26, "rev-vdW-DF2": 1.38, "RPBE": 1.41}, "binding_energy_eV": {"r²SCAN+rVV10": 3.31, "HSE06+rVV10": 2.86, "rev-vdW-DF2": 2.92, "RPBE": 2.03}, "top_over_the_free_atom_eV": {"r²SCAN+rVV10": -1.73, "HSE06+rVV10": -1.45, "rev-vdW-DF2": -1.32, "RPBE": -0.34}, "deepest_minimum_over_the_solid_metal_eV": {"r²SCAN+rVV10": 0.51}, "top_over_the_solid_metal_eV": {"r²SCAN+rVV10": 2.08}, "deepest_minimum_over_an_adatom_on_the_perfect_sheet_eV": {"r²SCAN+rVV10": -1.42, "HSE06+rVV10": -1.19, "rev-vdW-DF2": -1.12, "RPBE": -1.16}, "top_over_an_adatom_on_the_perfect_sheet_eV": {"r²SCAN+rVV10": 0.16, "HSE06+rVV10": 0.22, "rev-vdW-DF2": 0.48, "RPBE": 0.53}}, "rates": {"about": "log₁₀ of the passages a second of an atom at the upper landing, by Arrhenius's law with an assumed, and not calculated, attempt frequency of 10¹³ per second. It leaves out getting away on the far side, and the atom's leaving by easier ways.", "at_100_C": {"r²SCAN+rVV10": -8.3, "HSE06+rVV10": -6.0, "rev-vdW-DF2": -8.7, "RPBE": -9.8, "spread_in_decades": 3.8}, "at_400_C": {"r²SCAN+rVV10": 1.2, "HSE06+rVV10": 2.4, "rev-vdW-DF2": 0.9, "RPBE": 0.3, "spread_in_decades": 2.1}}, "landing_from_above": {"nearest_neighbours_A": {"Sn": [2.74, 2.75, 2.75]}, "guest_hirshfeld_moment_muB": 0.04, "guest_bader_charge_e": -0.4, "largest_move_of_a_sheet_atom_A": 0.63, "cell_moment_muB": {"r²SCAN+rVV10": 1.0, "HSE06+rVV10": 1.0, "rev-vdW-DF2": 1.0, "RPBE": 1.0}, "about_the_moments": "On the finer k-mesh r²SCAN+rVV10 gives the cell 0.72 μB, so these moments, and the splitting of any levels, come partly from the coarser one.", "highest_filled_and_lowest_empty_level_from_the_upper_vacuum_eV": {"r²SCAN+rVV10": [-5.17, -5.05], "HSE06+rVV10": [-5.19, -4.88]}}, "top_of_the_path": {"nearest_neighbours_A": {"Sn": [2.5, 2.59, 2.59]}, "guest_hirshfeld_moment_muB": 0.15, "guest_bader_charge_e": -0.45, "largest_move_of_a_sheet_atom_A": 1.01, "cell_moment_muB": {"r²SCAN+rVV10": 1.0, "HSE06+rVV10": 1.0, "rev-vdW-DF2": 1.0, "RPBE": 1.0}, "highest_filled_and_lowest_empty_level_from_the_upper_vacuum_eV": {"r²SCAN+rVV10": [-5.61, -5.23], "HSE06+rVV10": [-5.79, -5.06]}, "energy_of_bending_the_sheet_alone_eV": 1.48}, "structures": {"about": "Cartesian positions in Å, from r²SCAN+rVV10, of the guest and of 24 of the sheet's atoms about its way.", "cell": [[14.62, 0.0, 0.0], [-7.31, 12.662, 0.0], [0.0, 0.0, 17.0]], "empty": ["Sn -1.66 0.96 0.51", "S -1.89 -1.12 -1.50", "Sn -3.61 4.19 0.14", "S -1.78 3.39 1.67", "S -3.45 1.99 -1.14", "Sn -0.08 -2.30 -0.35", "S 1.70 -3.05 1.30", "S 0.00 -4.39 -1.63", "Sn 1.95 1.22 -0.35", "S 3.49 0.05 1.30", "S 1.73 -1.00 -1.58", "Sn -0.02 4.22 0.03", "S 1.86 3.09 1.40", "S 0.03 2.20 -1.50", "S -1.86 5.27 -1.41", "Sn 3.62 -2.09 -0.10", "S 3.81 2.20 -1.63", "S 1.82 5.29 -1.45", "Sn -5.43 1.03 0.14", "S -3.83 -0.15 1.67", "S -5.50 -1.03 -1.41", "Sn -3.67 -2.10 0.03", "S -1.75 -3.16 1.40", "S -3.67 -4.22 -1.45"], "landing_from_above": ["Au 0.00 -0.01 1.59", "Sn -1.89 1.09 -0.07", "S -1.82 -1.10 -1.47", "Sn -3.66 4.23 0.00", "S -1.83 3.19 1.48", "S -3.70 2.14 -1.50", "Sn 0.00 -2.18 -0.08", "S 1.82 -3.14 1.47", "S -0.01 -4.24 -1.50", "Sn 1.89 1.09 -0.07", "S 3.63 -0.01 1.47", "S 1.83 -1.05 -1.47", "Sn 0.00 4.23 0.02", "S 1.83 3.13 1.47", "S 0.04 2.13 -1.47", "S -1.82 5.27 -1.45", "Sn 3.67 -2.12 0.02", "S 3.67 2.13 -1.49", "S 1.82 5.25 -1.44", "Sn -5.50 1.06 0.00", "S -3.68 -0.01 1.48", "S -5.48 -1.06 -1.45", "Sn -3.66 -2.11 0.02", "S -1.79 -3.15 1.47", "S -3.64 -4.20 -1.44"], "top_of_the_path": ["Au -0.21 0.11 0.40", "Sn -2.24 1.30 1.25", "S -1.91 -1.16 -1.53", "Sn -3.69 4.28 0.22", "S -1.86 3.62 1.92", "S -3.45 1.99 -0.89", "Sn 0.01 -2.34 -0.42", "S 1.80 -3.12 1.24", "S 0.02 -4.43 -1.69", "Sn 2.01 1.17 -0.39", "S 3.60 0.00 1.25", "S 1.93 -1.12 -1.80", "Sn 0.04 4.19 0.00", "S 1.90 3.10 1.37", "S 0.05 2.24 -1.53", "S -1.88 5.20 -1.36", "Sn 3.66 -2.11 -0.22", "S 3.83 2.19 -1.67", "S 1.83 5.29 -1.50", "Sn -5.55 1.06 0.22", "S -4.06 -0.19 1.92", "S -5.44 -0.97 -1.36", "Sn -3.60 -2.13 -0.01", "S -1.73 -3.20 1.36", "S -3.67 -4.23 -1.50"]}, "run_times": ["relaxation with r²SCAN+rVV10 in our DFT code (3 atoms): 7 s on 8 vCPUs (AMD EPYC).", "starting structures, relaxed by the learned potential PET-MAD-S 1.6 (47 atoms): 28 s on 4 vCPUs (AMD EPYC).", "r²SCAN+rVV10 relaxations in our DFT code, with searches for lower electronic states, 22 runs (47 to 48 atoms): 24 to 204 s each on 16 vCPUs (AMD EPYC).", "a search for resting places and paths, by the learned potential PET-MAD-S 1.6 (48 atoms): 1,051 s on 8 vCPUs (AMD EPYC).", "r²SCAN+rVV10 climbing elastic band in our DFT code, with a search for lower electronic states at its top, 2 runs (48 atoms): 422 to 435 s each on 16 vCPUs (AMD EPYC).", "single points in our DFT code, with searches for lower electronic states, by r²SCAN+rVV10, rev-vdW-DF2, RPBE, 5 runs (1 to 48 atoms): 47 to 447 s each on 16 vCPUs (AMD EPYC, Intel Xeon).", "HSE06+rVV10 single point in our DFT code, started from r²SCAN+rVV10's, with searches for lower electronic states, 5 runs (1 to 48 atoms): 10 to 40 s each on one H200.", "single points in our DFT code, with searches for lower electronic states, by r²SCAN+rVV10 (47 atoms): 21 s on 16 vCPUs (AMD EPYC).", "r²SCAN+rVV10 relaxation of the solid metal in our DFT code (1 atoms): 17 s on 8 vCPUs (AMD EPYC)."]}